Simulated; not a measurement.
{"formula": "TiC", "space_group": "Fm-3m", "property": "relaxed structure and ground state", "method": {"name": "r²SCAN+D3", "program": "dft", "in_general": "The crystal is relaxed with density functional theory in a plane-wave PAW code, using r²SCAN+D3, with spin. That is r²SCAN, a meta-GGA functional, with the D3(BJ) correction for dispersion forces. DFT starts from a learned potential's guess (PET-MAD or PET-OMat) where that lies near the starting structure, and from the starting structure too where the guess goes far. A few collinear magnetic orders are tried wherever a moment survives, and the relaxation keeps the starting symmetry unless such an order lowers it. All this is at 0 K, for perfectly ordered crystals, without zero-point energy, spin–orbit coupling or a Hubbard U. D3 adds an attraction between pairs of atoms, whose strength goes by their elements and their numbers of neighbours. It is used with Becke–Johnson damping and without its three-body term. D4 has one, but its pair terms differ too, since they depend on charges and have other fitted numbers. In the binding between layers, chains or molecules, that difference outweighed the triples in about half of 38 crystals that we compared. For some elements the pairs' strength can change abruptly with the number of neighbours, which put steps of up to 75 meV per atom in the energies of their measured crystals as we scaled the cells. Such steps turned up with Cr, Mn, Fe, Co, Ni, Ge, Mo, Tc, Ru, Pd, In, Sn, W, Re, Tl and Pb, though seldom with some of them."}, "structure": {"cell": {"a": 4.309}, "sites": [["Ti", "4a", 0, 0, 0], ["C", "4b", 0.5, 0.5, 0.5]], "relaxed_in": "r²SCAN+D3", "starting_structure": "a measured one from the Crystallography Open Database", "before_relaxation": {"space_group": "Fm-3m", "cell": {"a": 4.328}, "sites": [["Ti", "4a", 0, 0, 0], ["C", "4b", 0.5, 0.5, 0.5]]}}, "values": {"volume_Å3_per_atom": 10.0, "density_g_per_cm3": 4.97, "formation_energy_eV_per_atom": -1.009, "band_gap_eV": 0.0, "magnetic_order": "none"}, "measured": ["Measured at an unlisted temperature: a = 4.328 Å (Acta Chemica Scandinavica A 32, 89, 1978; COD 9012564). The relaxed volume is 1.3% smaller."], "notes_on_the_results": {"notes": ["Relaxed TiC: space group Fm-3m, 2 atoms in the primitive cell, 10.00 Å³ per atom, 4.97 g/cm³", "Neighbours: Ti has 6 C at 2.15 Å and 12 Ti at 3.05 Å [TiC₆ octahedron]. C has 6 Ti at 2.15 Å.", "Formation energy: −1.009 eV per atom, from ω-Ti (space group P6/mmm; r²SCAN+D3 puts this form 22 meV per atom lower than hcp Ti) and graphite (space group P6_3/mmc).", "Magnetism: no moments. No lower state came from starting with parallel spins.", "Band gap (r²SCAN+D3): none, so it is a metal. Its electrons could fill whole bands, but these overlap the next by at least 1.32 eV. The density of states at the Fermi level, averaged over about 0.1 eV, is 0.12 per eV per atom."]}, "run_times": {"this_calculation": ["r²SCAN+D3 single point, 4 runs (2 atoms): from 1 s (432 k-points, spin-polarised) to 3 s (14×14×14 k-mesh, spin-polarised, light settings) on 4 vCPUs (AMD EPYC), summing to 7 s.", "r²SCAN+D3 relaxation, 2 runs (2 atoms): 3 s (16×16×16 k-mesh, 4 steps) and 4 s (22×22×22 k-mesh, 2 steps) on 4 vCPUs (AMD EPYC).", "r²SCAN+D3 single point with band energies (2 atoms, 13×13×13 k-mesh, bands at 332 k-points): 2 s on 4 vCPUs (AMD EPYC).", "s-dftd3, D3 dispersion energies at several volumes (2 atoms): 1 s on 4 vCPUs (AMD EPYC).", "Together these used 68 vCPU-seconds."]}}